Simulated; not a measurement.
{"material": "amorphous Al₇₃Zr₁₀Si₉Li₈ oxide", "family": "silicate glasses and oxynitrides", "design": {"base": "Al", "second": "Si", "second_percent": 9, "third": "Li", "third_percent": 8, "fourth": "Zr", "fourth_percent": 10, "nitrogen": 0}, "nominal_atomic_percent": {"Al": 29.03, "Li": 3.18, "O": 60.24, "Si": 3.58, "Zr": 3.98}, "method": "The learned potential PET-MAD-S 1.6 cooled 6 melts of about 101 atoms (starting temperature 3400 to 4000 K) at 92 to 110 K/ps, with its pressure corrected to DFT's, to 45% of their starting temperature, and then to 300 K in a few ps. r²SCAN+rVV10 then relaxed each glass's atoms and volume at 0 K. Springs kept the hot anions from pairing. So fast a quench leaves more disorder than a real glass has, and the composition may really crystallise or unmix. VASP then calculated the cells in r²SCAN+rVV10 at one k-point, without spin. A cell counts as relaxed if no force is over 0.15 eV/Å. A learned potential proposes how the ions follow a strain or a field, and directions in which it slides are pinned. That can leave one cell's modulus a fifth too high. The moduli are Voigt's averages, an upper bound. Neighbours are counted within 1.32 times the cation's usual distance to its three nearest anions, and their means are over the cations. The mean bond length averages each kind of bond's median. The formation energy is from the elements' crystals and molecules, whose runs had their own cutoff and k-meshes, with no correction. The electrons' responses are plain r²SCAN's. The spectrum is of independent electrons on a finer mesh, with the empty bands raised by HSE06's shift. Tauc's line is fitted where α is 30,000 to 200,000 per cm, and no gap is given where it ends well below the cells' lowest transitions. The index is at 633 nm, from ε∞ in a finite field, with that spectrum's dispersion.", "check_against_measurements": {"summary": "Against measurements on dense films and bulk glasses of oxides and oxynitrides, this method's mean error, and its root-mean-square error in a change, were: density 1% low and 5% (45 cases); Young's modulus 18% low and 21% (29 cases); index 1% high and 3% (34 cases); dielectric constant κ 3% low and 37% (76 cases); Tauc gap 13% low and 23% (31 cases, and 1 with no value). Over amorphous materials of all sorts, they were 1% high and 2% for 50 bond lengths, and 1% high and 13% for 53 coordination numbers. No formation energy or thermal conductivity was compared.", "properties": {"density": {"bar": "met", "least_change_taken_as_resolved": "12%"}, "Young's modulus": {"bar": "missed, with an error in a change of 21% (23% among films), against a bar of 11% and 64% for predicting no change", "least_change_taken_as_resolved": "26%"}, "refractive index": {"bar": "missed, with an error in a change of 4.1% among films, against a bar of 3.5% and 19% for predicting no change", "least_change_taken_as_resolved": "7%"}, "dielectric constant κ": {"bar": "missed, with an error in a change of 37% (45% among films), against a bar of 15% and 90% for predicting no change", "least_change_taken_as_resolved": "45%"}, "Tauc gap": {"bar": "missed, with an error in a change of 23%, against a bar of 9% and 39% for predicting no change", "least_change_taken_as_resolved": "26%"}, "mean bond length": {"bar": "missed, with an error in a change of 2.7% among films, against a bar of 2% and 22% for predicting no change", "least_change_taken_as_resolved": "4%"}, "mean coordination number": {"bar": "missed, with an error in a change of 13% (15% among films), against a bar of 10% and 69% for predicting no change", "least_change_taken_as_resolved": "17%"}}}, "density_g_per_cm3": {"mean": 3.304, "standard_error": 0.025, "cells": 6}, "youngs_modulus_gpa": {"mean": 140.173, "standard_error": 4.834, "cells": 6}, "refractive_index": {"mean": 1.719, "standard_error": 0.005, "cells": 4}, "static_dielectric_constant": {"mean": 9.116, "standard_error": 0.327, "cells": 4}, "tauc_gap_ev": {"mean": 5.785, "standard_error": 0.099, "cells": 4}, "mean_coordination": {"mean": 4.608, "standard_error": 0.029, "cells": 6}, "mean_bond_length_angstrom": {"mean": 1.849, "standard_error": 0.003, "cells": 6}, "formation_energy_ev_per_atom": {"mean": -3.196, "standard_error": 0.006, "cells": 6}, "reuss_lower_bound_on_youngs_modulus_gpa": 129.291, "neighbours": {"Al": {"O": {"number": 4.469, "median_distance_angstrom": 1.799}}, "Li": {"O": {"number": 4.158, "median_distance_angstrom": 2.004}}, "O": {"Al": {"number": 2.148, "median_distance_angstrom": 1.799}, "Li": {"number": 0.217, "median_distance_angstrom": 2.004}, "Si": {"number": 0.247, "median_distance_angstrom": 1.633}, "Zr": {"number": 0.426, "median_distance_angstrom": 2.144}}, "Si": {"O": {"number": 4.091, "median_distance_angstrom": 1.633}}, "Zr": {"O": {"number": 6.458, "median_distance_angstrom": 2.144}}}, "spectrum": {"note": "Near and below the gap it includes the defect states that so fast a quench leaves.", "photon_energy_ev": [4.8, 5.3, 5.8, 6.3, 6.8, 7.3, 7.8, 8.3, 8.8], "epsilon_2": [0.0, 0.0, 0.011, 0.139, 0.541, 1.026, 1.261, 1.55, 1.775]}, "notes_on_the_results": {"remarks": ["HSE06's highest filled and lowest empty levels at Γ, which may be a defect's, lie 5.61, 5.75, 5.73, 5.76 eV apart in the cells. It puts the six levels on each side of the gap 1.22 eV further apart, on average, than r²SCAN does.", "Tauc's line is fitted to the cells' mean r²SCAN spectrum of independent electrons, raised by that much, where α is 30,000 to 200,000 cm⁻¹. α first reaches 10,000 cm⁻¹ at 6.05 eV and 100,000 cm⁻¹ at 6.85 eV.", "The cells' own indices are 1.704, 1.728, 1.721, 1.724, and those cells' mean density is 3.333 g/cm³."]}, "run_times": ["melt and quench on the learned potential PET-MAD-S 1.6 (with VASP's single points, to correct its pressure), 6 runs (98 to 102 atoms): 5,940 to 7,756 s each on 4 vCPUs (AMD EPYC).", "r²SCAN+rVV10 relaxation in VASP, 6 runs (98 to 102 atoms): 211 to 524 s each on 16 vCPUs (AMD EPYC, Intel Xeon).", "r²SCAN response to a field in VASP, 4 runs (98 to 102 atoms): 979 to 1,784 s each on 16 vCPUs (AMD EPYC, Intel Xeon).", "r²SCAN+rVV10 force constants in VASP, 4 runs (98 to 102 atoms): 381 to 562 s each on 16 vCPUs (AMD EPYC, Intel Xeon).", "r²SCAN+rVV10 elastic constants in VASP, 6 runs (98 to 102 atoms): 528 to 1,093 s each on 16 vCPUs (AMD EPYC, Intel Xeon).", "HSE06 levels in VASP, 4 runs (98 to 102 atoms): 147 to 168 s each on 16 vCPUs (AMD EPYC, Intel Xeon).", "r²SCAN optical spectrum in VASP, 4 runs (98 to 102 atoms): 330 to 810 s each on 16 vCPUs (AMD EPYC, Intel Xeon)."]}